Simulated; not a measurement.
{"material": "amorphous Sc₂O₃", "defect": "interstitial F", "method": "These results are calculated by density functional theory, in the hybrid HSE06 unless a key names another functional. The film is modelled by 6 periodic cells, with no surface, which were chosen from 11 for a low energy and a wide gap. First the learned potential PET-MAD-S 1.6 quenched them from the melt at about 300 K/ps, with springs to keep hot anions from pairing. r²SCAN then aged each by keeping whichever of over 100 local disturbances lowered it, and r²SCAN+rVV10 relaxed it to zero stress. Plain r²SCAN then relaxed its atoms once more. Each site is a random hollow of a cell. The film only relaxes about the defect, and isn't melted or annealed with it, so an impurity that was there during growth may be bonded otherwise. The search can move the defect by a bond or more, and to another place at each charge. Our plane-wave PAW DFT code relaxed each charge at fixed volume and spin, first in r²SCAN (500 eV) from distorted starts and from the neighbouring charges' structures, and then in HSE06 (450 eV) from the best of those, at Γ. Spin–orbit coupling and zero-point motion are left out. Charged cells have Kumagai and Oba's correction, and vertical levels that of Gake et al., both in our own code, with the film's dielectric constants from perturbation theory in r²SCAN, at Γ in one to three of its cells.", "known_error": "In our tests, mostly on vacancies, H and main-group guests in oxides and nitrides, a site's thermodynamic level in HSE06 moved by 0.05 eV in VASP at the same structures (root mean square), by 0.2 in a cell four times as large, and by 0.2 with 60% more starts, which moved a mean of six sites by 0.1. Most hardly moved, and a few by 1 eV or more. Those starts moved HSE06's vertical levels by 0.4 eV, and formation energies in both HSE06 and r²SCAN by 0.2, apart from two sites in Si₃N₄. Where we compared them, HSE06's gaps of such cells lay from about 1.5 eV under measured ones (SiO₂ and AlN) to about 1 over (Nb₂O₅), so whether a level near an edge is in a real film's gap isn't settled.", "check_against_measurements": "In HSE06, eleven vertical levels in amorphous oxides were 0.9 eV from measured absorption, photoemission and detrapping energies (root mean square), which misses our bar of 0.6, though an absorption also has the attraction that these leave out. The error in a change was 1.2 eV, against 2.1 for predicting none. HSE06's thermodynamic levels in two silicate glasses failed against redox potentials in melts: under 80% of pairs were in order, and changes were worse than predicting none. A melt compensates each charge and these cells don't, and the errors follow the defect's charge, by about 1 eV for each unit.", "definitions": "A level is the Fermi level at which two relaxed charges are equal in energy, whatever barrier lies between them. A vertical level keeps the atoms of its first charge, and has no attraction between electron and hole. Each method's edges are its own highest filled and lowest empty levels of the same cell with nothing added. They can be tail states, and they and the film's own traps can lie on the miscoordinated atoms that a fast quench leaves. U is the level at which a charge gains an electron less that at which it loses one. It is given only at sites where every carrier is on or beside the defect, so its mean needn't be the difference of the mean levels. A carrier counts as spread if under about half of it lies in a sphere of 15 atoms' volume. So small a cell can't hold a shallow, hydrogen-like state. A state with no unpaired electron is spin-restricted. Each method has its own state of each charge, which is the lowest that it found, except that one with a spread carrier has to be 0.7 eV lower to count, and one with a carrier trapped elsewhere 0.5 eV. Charges that weren't tried can be lower, as the film itself can trap further carriers. A bond is any contact within 0.45 Å of the covalent radii's sum that no third atom bridges at over 80°. Formation energies have the Fermi level at the method's own valence edge, and exchange atoms with F₂ molecules. They leave out what the glass itself gained, where undoing the defect shows a gain. An atom's spin or share is that in its Voronoi cell.", "charges_tried": ["0", "−1"], "site": "4 of 6", "place_angstrom": [1.69, 10.59, 1.05], "the_host_cells_atoms_by_number_of_bonds_in_r2scan": {"O": {"3": 13, "4": 43, "5": 7}, "Sc": {"5": 8, "6": 32, "7": 2}}, "structure_before_relaxing_made_from_the_r2scan_host": {"lattice_angstrom": [[11.027, -0.122, -0.189], [-0.12, 10.62, 0.17], [-0.19, 0.171, 10.776]], "positions_angstrom": {"O1": [2.89, 3.08, 10.77], "O2": [1.71, 7.63, 6.31], "O3": [9.1, 9.19, 2.52], "O4": [2.95, 7.36, 9.34], "O5": [10.65, 0.15, 7.75], "O6": [8.34, 1.77, 1.38], "O7": [5.42, 10.42, 2.35], "O8": [5.38, 1.63, 0.07], "O9": [8.6, 3.64, 9.01], "O10": [4.48, 5.34, 0.27], "O11": [9.45, 4.36, 0.92], "O12": [4.14, 10.11, 10.25], "O13": [6.62, 3.95, 1.01], "O14": [6.63, 7.41, 5.62], "O15": [5.94, 8.07, 9.3], "O16": [0.76, 5.6, 4.47], "O17": [7.19, 2.51, 3.78], "O18": [2.58, 1.16, 2.16], "O19": [5.64, 10.41, 7.6], "O20": [5.43, 2.51, 8.28], "O21": [4.78, 2.36, 5.37], "O22": [0.58, 3.05, 1.67], "O23": [3.97, 7.84, 4.57], "O24": [7.42, 6.65, 0.58], "O25": [2.36, 10.09, 7.26], "O26": [10.72, 2.45, 6.21], "O27": [9.4, 1.03, 9.89], "O28": [2.3, 2.55, 6.88], "O29": [0.96, 5.65, 10.34], "O30": [1.84, 0.39, 9.85], "O31": [2.12, 5.39, 2.17], "O32": [0.4, 8.61, 9.09], "O33": [4.26, 7.55, 1.46], "O34": [9.73, 8.74, -0.01], "O35": [9.16, 7.34, 4.22], "O36": [3.1, 5.13, 5.84], "O37": [6.96, 10.06, 10.73], "O38": [10.52, 9.24, 5.62], "O39": [3.54, 4.68, 8.58], "O40": [1.35, 8.22, 3.77], "O41": [11.09, 0.06, 1.25], "O42": [9.83, 6.76, 6.66], "O43": [10.41, 6.72, 1.72], "O44": [6.25, 4.98, 9.05], "O45": [6.51, 7.95, 2.59], "O46": [0.88, 5.03, 7.56], "O47": [1.72, 0.42, 4.64], "O48": [4.54, 7.12, 7.3], "O49": [4.6, 2.7, 2.71], "O50": [0.0, 3.03, 9.31], "O51": [5.93, 4.58, 6.08], "O52": [9.88, 0.93, 3.95], "O53": [4.34, 10.42, 4.97], "O54": [9.8, 3.81, 3.63], "O55": [8.12, 8.81, 7.96], "O56": [1.45, 8.19, 0.75], "O57": [7.37, 5.39, 3.35], "O58": [1.94, 3.0, 3.96], "O59": [8.65, 4.44, 6.41], "O60": [4.61, 5.44, 3.57], "O61": [9.11, 6.43, 9.35], "O62": [7.87, 1.87, 6.7], "O63": [7.07, 10.08, 5.03], "Sc64": [2.46, 9.35, 9.08], "Sc65": [-0.14, 10.44, 10.15], "Sc66": [5.54, 8.98, 0.95], "Sc67": [8.99, 9.73, 4.45], "Sc68": [4.95, 6.31, 5.55], "Sc69": [5.68, 6.03, 1.89], "Sc70": [2.48, 6.34, 7.51], "Sc71": [3.37, 0.88, 0.34], "Sc72": [5.64, 3.76, 4.16], "Sc73": [2.7, 3.39, 2.0], "Sc74": [1.22, 3.93, 5.71], "Sc75": [6.25, 1.68, 1.88], "Sc76": [0.05, 4.94, 2.54], "Sc77": [2.6, 6.38, 3.9], "Sc78": [10.13, 2.63, 0.06], "Sc79": [8.93, -0.09, 0.85], "Sc80": [6.15, 0.87, 5.85], "Sc81": [5.58, 9.08, 4.0], "Sc82": [7.86, 8.22, 9.87], "Sc83": [9.63, 1.86, 7.99], "Sc84": [1.66, 4.04, 9.36], "Sc85": [8.2, 3.71, 2.39], "Sc86": [0.03, 7.37, 5.23], "Sc87": [7.08, 3.67, 7.59], "Sc88": [2.77, 6.6, 0.54], "Sc89": [10.04, 8.7, 7.46], "Sc90": [0.25, 8.77, 2.19], "Sc91": [6.23, 8.53, 7.34], "Sc92": [-0.27, 7.25, 10.59], "Sc93": [9.09, 2.5, 4.99], "Sc94": [2.58, 9.24, 5.36], "Sc95": [3.46, 1.41, 4.06], "Sc96": [4.05, 3.46, 6.97], "Sc97": [4.89, 3.71, 10.18], "Sc98": [5.78, 0.57, 9.27], "Sc99": [9.92, 5.15, 7.85], "Sc100": [8.43, 7.24, 2.36], "Sc101": [8.11, 6.07, 5.29], "Sc102": [7.8, 5.11, 10.37], "Sc103": [4.82, 6.47, 9.22], "Sc104": [1.11, 0.87, 6.58], "Sc105": [0.62, 1.41, 3.02], "F106": [1.69, 10.59, 1.05]}}, "gap_in_hse06_ev": 5.51, "gap_in_r2scan_ev": 4.25, "levels": [{"charges": "0/−1", "above_valence_edge_in_hse06_ev": 1.28, "below_conduction_edge_in_hse06_ev": 4.23, "above_valence_edge_in_r2scan_ev": 0.67, "notes_on_hse06": ["Here the spin changes on the atoms beside the F, and hardly on the F itself."]}], "vertical_levels": [{"from_charge": "0", "to_charge": "−1", "above_valence_edge_in_hse06_ev": 2.8, "below_conduction_edge_in_hse06_ev": 2.71}, {"from_charge": "−1", "to_charge": "0", "above_valence_edge_in_hse06_ev": 0.11, "below_conduction_edge_in_hse06_ev": 5.4}], "states_in_hse06": [{"charge": "0", "unpaired_electrons": 1, "carriers": "on or beside the defect", "lowest_of_the_charges_tried_at_fermi_levels": "below 1.28 eV", "formation_energy_in_hse06_ev": -1.02, "formation_energy_in_r2scan_ev": -1.49, "bonds_of_the_added_F": "Sc at 2.11, Sc at 2.24, Sc at 2.29 Å", "atoms_with_most_spin": [{"atom": "O56", "spin": 0.64, "from_the_added_atom_angstrom": 2.3, "bonds": "Sc at 2.09, Sc at 2.12, Sc at 2.18, Sc at 2.29 Å"}, {"atom": "O43", "spin": 0.3, "from_the_added_atom_angstrom": 3.9, "bonds": "Sc at 2.15, Sc at 2.17, Sc at 2.20, Sc at 2.33 Å"}], "unpaired_electrons_tried_in_either_method": [1], "starts": {"HSE06": 1, "r²SCAN": 12}, "largest_force_ev_per_angstrom": 0.04, "relaxed_positions_of_atoms_that_moved_over_0.15_angstrom": {"O2": [1.59, 7.71, 6.41], "O9": [8.68, 3.73, 8.8], "O10": [4.67, 5.41, 0.21], "O11": [9.5, 4.21, 0.88], "O14": [6.47, 7.42, 5.49], "O15": [6.04, 7.97, 9.19], "O16": [0.85, 5.74, 4.33], "O22": [0.63, 3.05, 1.82], "O23": [3.82, 7.87, 4.45], "O24": [7.56, 6.61, 0.54], "O27": [9.2, 0.99, 9.83], "O28": [2.24, 2.72, 7.22], "O29": [0.98, 5.6, 10.1], "O30": [1.88, 0.66, 9.42], "O31": [2.2, 5.24, 2.06], "O32": [0.49, 8.67, 9.21], "O33": [3.95, 7.5, 1.58], "O36": [3.08, 5.07, 6.02], "O37": [6.83, 9.95, 10.76], "O40": [1.21, 8.51, 3.72], "O41": [10.86, 0.41, 1.18], "O47": [1.74, 0.51, 4.83], "O50": [0.03, 2.75, 9.51], "O56": [1.35, 7.5, 1.24], "O57": [7.52, 5.47, 3.23], "O59": [8.54, 4.5, 6.25], "Sc65": [-0.09, 10.63, 10.1], "Sc66": [5.36, 8.95, 1.02], "Sc68": [4.7, 6.29, 5.45], "Sc71": [3.18, 0.86, 0.28], "Sc74": [1.29, 4.1, 5.65], "Sc77": [2.58, 7.01, 3.1], "Sc78": [10.24, 2.39, 0.27], "Sc84": [1.65, 3.79, 9.14], "Sc88": [2.82, 6.2, 0.3], "Sc90": [0.14, 9.0, 2.04], "Sc99": [9.86, 5.18, 7.7], "Sc103": [4.88, 6.42, 9.07], "Sc104": [1.23, 1.0, 6.85], "Sc105": [0.62, 1.48, 3.2], "F106": [1.69, 9.75, 0.81]}}, {"charge": "−1", "unpaired_electrons": 0, "lowest_of_the_charges_tried_at_fermi_levels": "above 1.28 eV", "formation_energy_in_hse06_ev": 0.26, "formation_energy_in_r2scan_ev": -0.82, "correction_included_in_hse06_ev": -0.04, "bonds_of_the_added_F": "Sc at 2.13, Sc at 2.18, Sc at 2.22 Å", "unpaired_electrons_tried_in_either_method": [0], "starts": {"HSE06": 1, "r²SCAN": 8}, "largest_force_ev_per_angstrom": 0.021, "relaxed_positions_of_atoms_that_moved_over_0.15_angstrom": {"O6": [8.19, 1.71, 1.43], "O9": [8.68, 3.74, 8.81], "O10": [4.65, 5.4, 0.19], "O11": [9.47, 4.2, 0.88], "O14": [6.45, 7.44, 5.49], "O15": [6.04, 7.97, 9.19], "O22": [0.63, 3.09, 1.83], "O23": [3.83, 7.9, 4.42], "O27": [9.17, 1.0, 9.82], "O28": [2.25, 2.7, 7.22], "O29": [0.96, 5.57, 10.11], "O30": [1.9, 0.67, 9.39], "O31": [2.2, 5.28, 2.1], "O32": [0.49, 8.68, 9.21], "O33": [4.09, 7.45, 1.56], "O36": [3.08, 5.06, 6.01], "O37": [6.85, 9.96, 10.76], "O40": [1.22, 8.48, 3.7], "O41": [10.82, 0.5, 1.17], "O47": [1.75, 0.5, 4.82], "O50": [0.04, 2.72, 9.51], "O56": [1.48, 7.55, 1.11], "O57": [7.5, 5.46, 3.27], "O59": [8.56, 4.52, 6.28], "Sc65": [-0.09, 10.67, 10.11], "Sc66": [5.41, 8.96, 1.03], "Sc68": [4.68, 6.3, 5.43], "Sc71": [3.18, 0.87, 0.28], "Sc74": [1.27, 4.08, 5.65], "Sc77": [2.63, 7.09, 2.97], "Sc78": [10.24, 2.4, 0.27], "Sc84": [1.65, 3.78, 9.14], "Sc88": [2.78, 6.23, 0.27], "Sc90": [0.18, 8.87, 2.01], "Sc101": [8.01, 6.16, 5.21], "Sc103": [4.88, 6.42, 9.08], "Sc104": [1.23, 0.99, 6.86], "Sc105": [0.62, 1.49, 3.17], "F106": [1.63, 9.89, 0.83]}}]}